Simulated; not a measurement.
{"formula": "CoS2", "space_group": "Pa-3", "property": "the elastic constants, and the bulk, shear and Young's moduli", "method": {"name": "small strains, starting from the crystal as relaxed in OFR2", "program": "VASP 6.6.1", "run_in": "OFR2", "as_run": ["VASP strained the relaxed crystal, in OFR2."], "in_general": "The cell is strained slightly along each independent direction, its atoms are relaxed, and the elastic constants are read from the stresses, in the ground state's own method and magnetic order. The moduli are Hill's means for a dense polycrystal at 0 K. They say how a perfect crystal gives at first, and nothing of when it yields or breaks. Our DFT code, VASP or ABINIT gives the forces and stresses, and our own scripts fit the constants to them. Outside our DFT code they also relax the atoms, and they correct VASP's stress for its cutoff.", "caveats": ["The ground state's runs didn't search the filling of the open d or f shell, so a state of lower energy, perhaps with a gap, may have been missed."]}, "notes": ["VASP strained the relaxed crystal, in OFR2."], "structure": {"cell": {"a": 5.48}, "sites": [["Co", "4a", 0, 0, 0], ["S", "8c", 0.3875, 0.3875, 0.3875]], "relaxed_in": "OFR2", "starting_structure": "a measured one from the Crystallography Open Database"}, "values": {"bulk_modulus_in_GPa": 126, "shear_modulus_in_GPa": 75, "Young's_modulus_in_GPa": 188}, "notes_on_the_results": {"notes": ["Elastic constants in GPa (atoms relaxed under strains of about 2%): C₁₁ = 221, C₁₂ = 78.6, C₄₄ = 77.6.", "A polycrystal, by Hill's mean: bulk modulus 126 GPa, shear modulus 75.1 GPa, Young's modulus 188 GPa, Poisson's ratio 0.25."]}, "run_times": {"this_calculation": ["The learned potential PET-OMat, finite-difference Hessian to precondition DFT's relaxation, 3 runs (12 atoms): 9 to 10 s each on 4 vCPUs (AMD EPYC), summing to 28 s.", "VASP, OFR2 relaxation in a fixed cell for the elastic constants, 3 runs (12 atoms, 11×11×11 k-mesh, spin-polarised): from 4.2 min (2 steps) to 79 min (3 steps) on 32 vCPUs, summing to 2.1 h.", "Together these used 69 vCPU-hours."]}}